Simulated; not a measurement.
{"formula": "BaIn2Sn2", "space_group": "I4/mmm", "property": "band gap", "method": {"name": "HSE06, without phonons or spin–orbit coupling", "program": "dft", "known_error": "In our tests HSE06 closed several narrow gaps, of up to 0.3 eV, and an optical one of 0.75 eV. A zero can also be false where the real crystal has a lower symmetry."}, "notes": ["The remaining notes are on the crystal's structure and ground state.", "r²SCAN puts grey tin, the reference for Sn, about 0.1 eV per atom too far below white tin, the metal (against the real difference in Mehl et al., arXiv:2010.07168). So a metal's formation energy can be about 0.1 eV too high for each Sn atom, as our fit to measured intermetallics also finds, with a wide scatter. That changes its energy above the hull only where elemental Sn is a competing phase."], "structure": {"cell": {"a": 5.316, "c": 11.125}, "sites": [["Ba", "2a", 0, 0, 0], ["In", "4e", 0, 0, 0.3735], ["Sn", "4d", 0, 0.5, 0.25]], "relaxed_in": "r²SCAN", "starting_structure": "a calculated one from the Open Quantum Materials Database"}, "values": {"band_gap_eV": 0.0, "band_gap_with_spin_orbit_eV": null}, "ground_state": {"method": "r²SCAN", "program": "dft", "energy_above_hull_meV_per_atom": 16, "band_gap_eV": 0.0, "band_gap_with_spin_orbit_eV": 0.0, "magnetic_order": "none"}, "notes_on_the_results": {"notes": ["HSE06 with spin–orbit coupling wasn't run, since so plain a metal would have no gap with it either."]}, "run_times": {"this_property": ["HSE06 single point with band energies (5 atoms, 5×5×5 k-mesh, bands at 5 k-points): 16 s on 16 vCPUs (AMD EPYC)."]}}